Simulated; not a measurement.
{"formula": "Ni5Pt2GaSi2", "space_group": "P4/mbm", "property": "optical response and colour of a metal", "method": {"name": "r²SCAN", "program": "dft", "known_error": "In our tests on 21 metals, its reflectance near 633 nm missed the measured one by 4 percentage points in the median, but by 19 to 28 in copper, TiN and AuAl₂, and in an earlier test by 38 in VN."}, "notes": ["The spectrum is that of independent particles, without local fields or spin–orbit coupling. The free electrons' damping isn't calculated, but taken as 0.1 eV. The transitions between bands are smeared by 0.1 eV, and their lifetimes, which would smooth peaks and dips, are left out.", "A reflectance is a flat surface's at normal incidence, and the colour is that of its mirror reflection in daylight. They and ε are means over polarisations. The film is free-standing and has that mean ε, and the sunlight is AM1.5G. The sphere is far smaller than the wavelength, and a value for a range is a mean over photon energy.", "The lowest plasmon is taken as the first energy at which ε₁ rises through zero with an ε₂ under 2, or under 5 if that zero is sharp. The strongest peak of energy loss can lie far higher. Over 8 eV ε₁ often grazes zero, so the plasmon can be many eV wide, and another zero could have counted. Its energy hasn't been tested against measurement."], "values": {"unscreened_plasma_energy_of_free_electrons_eV": 2.28, "least_unscreened_plasma_energy_over_polarisations_eV": 1.93, "polarisation_of_plasmon_and_onset": "along c", "lowest_plasmon_eV": 19.76, "interband_onset_eV": null, "reflectance_percent": {"450 nm": 54, "550 nm": 58, "633 nm": 60, "650 nm": 60}, "permittivity_at_633_nm": {"ε1": -4.4, "ε2": 23}, "interband_ε2": {"0.5 eV": 44, "0.75 eV": 61, "1 eV": 64, "1.25 eV": 48, "1.5 eV": 34, "2 eV": 22, "3 eV": 10, "5 eV": 8.0}, "plasmonic_quality_−ε1/ε2_at_633_nm": 0.19, "colour_CIELAB": {"L*": 81, "a*": 0, "b*": 4, "C*": 4}, "sunlight_absorbed_by_an_opaque_piece_percent": 39, "daylight_through_a_10_nm_film_percent": 22, "width_of_hyperbolic_range_eV": 0.0, "absorption_of_a_small_sphere_in_water_um2_per_um3": {"400 to 700 nm": 18, "700 to 1350 nm": 3.7}, "mean_interband_ε2_from_800_to_2500_nm": 52}, "structure": {"cell": {"a": 8.245, "c": 3.561}, "sites": [["Ni", "2c", 0, 0.5, 0.5], ["Ni", "8j", 0.0728, 0.201, 0.5], ["Pt", "4g", 0.1696, 0.6696, 0], ["Ga", "2a", 0, 0, 0], ["Si", "4g", 0.3733, 0.8733, 0]], "relaxed_in": "r²SCAN", "starting_structure": "a calculated one from the Alexandria database"}, "ground_state": {"method": "r²SCAN", "program": "dft", "energy_above_hull_meV_per_atom": 82, "magnetic_order": "none"}, "notes_on_the_results": {"notes": ["The free electrons' plasma energy is 2.28 eV (1.9 across c and 2.9 along c). The plasmon is given for light polarised along c, where the crystal conducts best. That polarisation's ε₁ first rises through zero at 0.34 eV, but with an ε₂ of 46 that is too damped to count as a plasmon. The lowest zero that is sharp, or has little loss, is the plasmon at 19.76 eV.", "Up to 8 eV, the mean ε₂ of the transitions between bands has local peaks of 69 at 0.9 eV and 8.8 at 5.7 eV. For light polarised along c, the ε₂ of the transitions between bands is already over 1 at 0.3 eV, the lowest energy that is looked at, so no onset is given. A clear window, in which it stays under 1 just above the plasmon, is looked for only where the plasmon lies under 5 eV.", "The absorption of a small sphere of it in water has no strong, clear peak between 0.5 and 5 eV, but rises to 45 μm² per μm³ by 5 eV. The sphere's plasmon needs ε₁ near −3.5 and a small ε₂.", "From 1.03 eV to 1.83 eV, ε₁ is negative for one polarisation and positive for another, and that is the widest of several such stretches. But to count as hyperbolic it has to be larger in size than ε₂ in both, and no such range is 0.05 eV wide. Within that stretch it comes nearest at 1.64 eV, where ε is −10 + 27i across c and 3.2 + 31i along c."]}, "run_times": {"this_property": ["r²SCAN single point with independent-particle optics (20 atoms, 252 k-points, 63-point k-mesh for the optics, 298 bands, k·p interpolation between the k-points): 4.7 min on 4 vCPUs (Intel Xeon)."]}}